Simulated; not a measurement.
{"material": "amorphous Ba₀.₆Y₀.₄O₁.₂ on SiGe₃", "family": "amorphous insulators on silicon, germanium and other cubic channels", "design": {"channel": "SiGe3", "host": "Ba", "guest": "Y", "share": 0.4, "nitrogen": 0}, "what": "one periodic stack of amorphous Ba₀.₆Y₀.₄O₁.₂ and SiGe₃(001), with two interfaces", "formula": "Ba30Y20Ge64O76Si24", "method": "A stack is periodic, with two abrupt interfaces on SiGe₃(001), and has no native oxide, interlayer, hydrogen or fixed charge. The insulator has just enough extra anions to take the electrons of the faces' cut bonds. The channel is an unstrained, ordered cell of eight atoms, and not a random alloy. The insulator was melted and quenched between the faces by the learned potential PET-MAD, with every mass set to 25 u, under restraints that keep the channel whole, its back bonds free of anions, the anions apart and the film unpolarised. Then r²SCAN relaxed it for up to about eight steps at one k-point, with the channel's inner planes held, and lined up the two sides by the potentials at their atoms. The insulator's edges are medians over 6 cells of the glass alone, which PET-MAD quenched and r²SCAN relaxed. They are from PBE0 with 1/ε∞ of exact exchange, in one snapshot of PET-MAD's zero-point and 300 K vibrations. The channel's edges are HSE06's at r²SCAN's lattice, with the valence edge raised as spin–orbit coupling raises r²SCAN's. The code is our DFT code, but for the channel's lattice and spin–orbit shift and the glass's ε∞, which are VASP's.", "check_against_measurements": {"summary": "This method failed its check, against internal photoemission from one group on 12 channels and photoemission from seven groups on silicon. Between channels, a change in the insulator's conduction edge over the channel's valence edge was 0.68 eV off (root mean square), where 0.5 was allowed and predicting no change gives 0.70. A change of insulator was 0.69 eV off for electrons, against 0.64, and 0.87 for holes, against 0.92. Without silica, both were about twice as far off as predicting no change. Against internal photoemission, the conduction edges of insulators other than silica lay 0.5 eV too low on silicon, on average, and 0.5 eV too high on germanium. Barriers for holes were 0.7 eV too high on average, and Al₂O₃'s and HfO₂'s on silicon 0.9 to 2.3 eV too high. Nine of the alloy channels weren't compared, SiGe among them. The channel's gap, which the barrier for electrons subtracts, is unchecked, as are the density, the permittivity and the bonds.", "properties": {}}, "caveats": ["The potential feels no long-range field, and it sets where the ions near the interface end up, and so the interface's dipole. Melting eight pairs again in r²SCAN moved their mean barriers by up to 0.7 eV, and the standard errors leave that out.", "A stack has a gap if r²SCAN gives it over 0.3 eV at its one k-point. The others are averaged in, and the mean is unsound if they are the majority.", "By our own rule, a cell is partly crystallised if its cations' strongest Bragg peak is over half a perfect crystal's. Glassy ones have 0.15 to 0.4 of it, and some lie between.", "The hybrid's gaps of these glasses can miss those of real films by about 2 eV either way. Silica's is 9.9 eV against a measured 8.9 (Afanas'ev and Stesmans, 2000)."], "this_stack": {"electron_barrier_ev": 1.548, "hole_barrier_ev": 2.058, "r2scan_gap_at_one_k_point_ev": 1.044}, "mean_of_all_stacks": {"electron_barrier_ev": 1.89, "hole_barrier_ev": 1.717, "percent_with_a_gap": 70.0}, "partly_crystallised": false, "strongest_bragg_peak_of_the_cations": 0.3, "mean_atom_of_the_channel_faces": {"bonds_to_insulator_anions": 2.062, "bonds_to_insulator_cations": 0.0, "bonds_along_the_face": 0.0, "share_with_under_four_bonds": 0.0}, "largest_force_left_ev_angstrom": 0.044, "quench_ps": 13.8, "structure_from_learned_potential": {"lattice_angstrom": [[11.229, 0.0, 0.0], [0.0, 11.229, 0.0], [0.0, 0.0, 36.028]], "sites_fractional": [["Ge", 0.0212, 0.0123, 0.3889], ["Ge", 0.233, 0.2415, 0.3902], ["Ge", 0.0177, 0.5191, 0.3903], ["Ge", 0.2388, 0.7202, 0.3913], ["Ge", 0.5188, 0.0247, 0.387], ["Ge", 0.7379, 0.2341, 0.3928], ["Ge", 0.5355, 0.5117, 0.3921], ["Ge", 0.7321, 0.7444, 0.3975], ["Ge", 0.3733, 0.1316, 0.3503], ["Ge", 0.3754, 0.6073, 0.3521], ["Ge", 0.873, 0.1211, 0.3518], ["Ge", 0.8714, 0.6319, 0.3524], ["Si", 0.1243, 0.3783, 0.3506], ["Si", 0.1361, 0.8727, 0.3519], ["Si", 0.6421, 0.3799, 0.3507], ["Si", 0.6309, 0.8785, 0.3502], ["Si", 0.2524, 0.9996, 0.3127], ["Si", 0.2479, 0.4944, 0.3119], ["Si", 0.7499, 0.9986, 0.312], ["Si", 0.757, 0.5037, 0.3118], ["Ge", 0.9989, 0.2519, 0.3131], ["Ge", 0.0025, 0.7536, 0.3133], ["Ge", 0.5051, 0.2582, 0.3131], ["Ge", 0.4995, 0.7502, 0.3139], ["Ge", 0.1264, 0.1236, 0.2727], ["Ge", 0.3736, 0.3764, 0.2727], ["Ge", 0.1264, 0.6236, 0.2727], ["Ge", 0.3736, 0.8764, 0.2727], ["Ge", 0.6264, 0.1236, 0.2727], ["Ge", 0.8736, 0.3764, 0.2727], ["Ge", 0.6264, 0.6236, 0.2727], ["Ge", 0.8736, 0.8764, 0.2727], ["Ge", 0.0014, 0.9986, 0.2329], ["Ge", 0.2486, 0.2514, 0.2329], ["Ge", 0.0014, 0.4986, 0.2329], ["Ge", 0.2486, 0.7514, 0.2329], ["Ge", 0.5014, 0.9986, 0.2329], ["Ge", 0.7486, 0.2514, 0.2329], ["Ge", 0.5014, 0.4986, 0.2329], ["Ge", 0.7486, 0.7514, 0.2329], ["Ge", 0.3736, 0.1236, 0.1939], ["Ge", 0.3736, 0.6236, 0.1939], ["Ge", 0.8736, 0.1236, 0.1939], ["Ge", 0.8736, 0.6236, 0.1939], ["Si", 0.1264, 0.3764, 0.1939], ["Si", 0.1264, 0.8764, 0.1939], ["Si", 0.6264, 0.3764, 0.1939], ["Si", 0.6264, 0.8764, 0.1939], ["Si", 0.2486, 0.9986, 0.1558], ["Si", 0.2486, 0.4986, 0.1558], ["Si", 0.7486, 0.9986, 0.1558], ["Si", 0.7486, 0.4986, 0.1558], ["Ge", 0.0014, 0.2514, 0.1558], ["Ge", 0.0014, 0.7514, 0.1558], ["Ge", 0.5014, 0.2514, 0.1558], ["Ge", 0.5014, 0.7514, 0.1558], ["Ge", 0.1264, 0.1236, 0.1169], ["Ge", 0.3736, 0.3764, 0.1169], ["Ge", 0.1264, 0.6236, 0.1169], ["Ge", 0.3736, 0.8764, 0.1169], ["Ge", 0.6264, 0.1236, 0.1169], ["Ge", 0.8736, 0.3764, 0.1169], ["Ge", 0.6264, 0.6236, 0.1169], ["Ge", 0.8736, 0.8764, 0.1169], ["Ge", 0.0004, 0.9999, 0.0751], ["Ge", 0.2491, 0.2514, 0.0747], ["Ge", 0.9963, 0.5038, 0.0773], ["Ge", 0.2533, 0.7474, 0.077], ["Ge", 0.4928, 0.0068, 0.0764], ["Ge", 0.7498, 0.2491, 0.0759], ["Ge", 0.501, 0.4995, 0.0748], ["Ge", 0.7448, 0.7552, 0.0755], ["Ge", 0.3676, 0.1229, 0.0319], ["Ge", 0.3681, 0.618, 0.0346], ["Ge", 0.8669, 0.1182, 0.0343], ["Ge", 0.862, 0.6193, 0.0366], ["Si", 0.1259, 0.3859, 0.0392], ["Si", 0.1342, 0.8751, 0.0389], ["Si", 0.6305, 0.3771, 0.0365], ["Si", 0.6184, 0.8872, 0.0386], ["Si", 0.2653, 0.9684, 0.995], ["Si", 0.219, 0.5172, 0.996], ["Si", 0.7112, 0.0187, 0.9958], ["Si", 0.7666, 0.4741, 0.9956], ["Ge", 0.9898, 0.2723, 0.0022], ["Ge", 0.0115, 0.7374, 0.004], ["Ge", 0.5189, 0.244, 0.9959], ["Ge", 0.4855, 0.7697, 0.0002], ["Ba", 0.6668, 0.6933, 0.5324], ["O", 0.0045, 0.432, 0.6422], ["O", 0.1892, 0.8065, 0.7961], ["O", 0.2827, 0.5389, 0.6156], ["Y", 0.5013, 0.7984, 0.4453], ["O", 0.7928, 0.3431, 0.5898], ["O", 0.5556, 0.2882, 0.8587], ["O", 0.4255, 0.6244, 0.8021], ["O", 0.3765, 0.7536, 0.8817], ["O", 0.6314, 0.438, 0.7872], ["Y", 0.4824, 0.8798, 0.9126], ["Ba", 0.1246, 0.0286, 0.6543], ["O", 0.7502, 0.4836, 0.7025], ["O", 0.0587, 0.2716, 0.7837], ["Ba", 0.2662, 0.2233, 0.7358], ["O", 0.241, 0.0366, 0.8622], ["Ba", 0.9296, 0.4932, 0.5591], ["O", 0.1292, 0.1222, 0.4065], ["Ba", 0.1807, 0.2352, 0.5673], ["O", 0.3719, 0.8755, 0.98], ["O", 0.8157, 0.8759, 0.5123], ["O", 0.6321, 0.8344, 0.8806], ["O", 0.9515, 0.0083, 0.8734], ["Ba", 0.9564, 0.4085, 0.914], ["O", 0.972, 0.45, 0.4317], ["Ba", 0.4738, 0.5203, 0.9222], ["O", 0.0815, 0.7345, 0.8638], ["O", 0.1063, 0.0628, 0.7248], ["O", 0.2548, 0.2323, 0.6526], ["O", 0.9313, 0.6434, 0.7564], ["Ba", 0.2099, 0.9585, 0.4641], ["O", 0.7631, 0.029, 0.7419], ["Ba", 0.9739, 0.8845, 0.5603], ["O", 0.892, 0.9036, 0.6566], ["Y", 0.4623, 0.4361, 0.8241], ["Ba", 0.3416, 0.7547, 0.6416], ["O", 0.4539, 0.9784, 0.4297], ["O", 0.0981, 0.3959, 0.521], ["O", 0.563, 0.8826, 0.794], ["Ba", 0.2649, 0.6265, 0.7449], ["O", 0.5084, 0.8308, 0.5015], ["O", 0.6312, 0.1325, 0.9805], ["O", 0.5935, 0.0227, 0.5907], ["Ba", 0.0515, 0.8511, 0.7421], ["O", 0.3372, 0.3002, 0.8017], ["O", 0.5108, 0.3315, 0.5993], ["Ba", 0.7689, 0.9459, 0.8246], ["O", 0.8731, 0.7071, 0.59], ["O", 0.8752, 0.3801, 0.9866], ["O", 0.1384, 0.5492, 0.8012], ["Ba", 0.1836, 0.7525, 0.9271], ["O", 0.1664, 0.753, 0.6843], ["Ba", 0.7047, 0.631, 0.7516], ["O", 0.4869, 0.1289, 0.7313], ["O", 0.5988, 0.5386, 0.8618], ["Ba", 0.6727, 0.2826, 0.7397], ["O", 0.8019, 0.2507, 0.8857], ["Y", 0.1699, 0.3731, 0.8246], ["Y", 0.647, 0.209, 0.5789], ["Ba", 0.6747, 0.4658, 0.6377], ["O", 0.3905, 0.5002, 0.5221], ["O", 0.7883, 0.2717, 0.4377], ["Y", 0.2638, 0.6656, 0.8366], ["O", 0.0081, 0.1445, 0.6032], ["Y", 0.901, 0.2633, 0.6353], ["Y", 0.7836, 0.0396, 0.6805], ["Ba", 0.9638, 0.0277, 0.9406], ["O", 0.1246, 0.6237, 0.4103], ["O", 0.0482, 0.2379, 0.9584], ["O", 0.5901, 0.6628, 0.4022], ["O", 0.9769, 0.7928, 0.9594], ["Ba", 0.4182, 0.9858, 0.5488], ["O", 0.3171, 0.9523, 0.6153], ["Ba", 0.1979, 0.5818, 0.489], ["Y", 0.4295, 0.4983, 0.5796], ["Y", 0.5791, 0.9682, 0.7402], ["O", 0.5418, 0.7374, 0.9554], ["O", 0.1977, 0.0012, 0.9572], ["O", 0.5546, 0.637, 0.5981], ["Y", 0.1061, 0.9254, 0.8399], ["O", 0.1203, 0.6236, 0.9873], ["Y", 0.5779, 0.7154, 0.8352], ["Ba", 0.967, 0.6824, 0.6566], ["O", 0.5718, 0.4552, 0.4367], ["Ba", 0.9768, 0.4362, 0.7317], ["O", 0.8978, 0.2025, 0.6969], ["O", 0.7738, 0.7183, 0.8188], ["Ba", 0.7673, 0.7347, 0.928], ["O", 0.2662, 0.472, 0.9572], ["O", 0.2669, 0.3011, 0.4337], ["O", 0.9049, 0.4738, 0.8452], ["Ba", 0.6828, 0.0447, 0.4775], ["O", 0.2236, 0.0996, 0.5157], ["O", 0.4952, 0.065, 0.8983], ["Y", 0.9537, 0.1358, 0.7546], ["O", 0.7105, 0.1815, 0.6441], ["O", 0.7815, 0.5206, 0.5056], ["Ba", 0.4627, 0.1134, 0.6495], ["Ba", 0.447, 0.3204, 0.4825], ["O", 0.2005, 0.444, 0.7111], ["O", 0.6076, 0.9216, 0.6818], ["Ba", 0.0546, 0.2662, 0.4679], ["Y", 0.6173, 0.2042, 0.9082], ["O", 0.068, 0.7846, 0.4981], ["Y", 0.9463, 0.181, 0.844], ["O", 0.3053, 0.4835, 0.8604], ["O", 0.6204, 0.1332, 0.407], ["O", 0.0872, 0.2795, 0.872], ["Y", 0.9592, 0.6355, 0.8187], ["O", 0.9795, 0.9562, 0.433], ["O", 0.8209, 0.659, 0.4323], ["O", 0.3099, 0.7529, 0.4343], ["O", 0.982, 0.0071, 0.7994], ["O", 0.4953, 0.2962, 0.9499], ["Ba", 0.6812, 0.8385, 0.619], ["Ba", 0.2546, 0.1967, 0.9162], ["Y", 0.1954, 0.4124, 0.6531], ["Y", 0.9077, 0.8055, 0.4658], ["O", 0.8088, 0.2309, 0.801], ["O", 0.7198, 0.5241, 0.9569], ["O", 0.7519, 0.9488, 0.9595], ["Y", 0.7327, 0.3835, 0.8373], ["Ba", 0.4238, 0.0924, 0.8282], ["O", 0.6996, 0.8512, 0.4343], ["Y", 0.7777, 0.4741, 0.4507], ["O", 0.5754, 0.1769, 0.5223]]}, "structure_after_r2scan": {"lattice_angstrom": [[11.229, 0.0, 0.0], [0.0, 11.229, 0.0], [0.0, 0.0, 36.028]], "sites_fractional": [["Ge", 0.0194, 0.0101, 0.3878], ["Ge", 0.2282, 0.241, 0.3907], ["Ge", 0.0138, 0.5173, 0.3895], ["Ge", 0.2362, 0.7187, 0.3902], ["Ge", 0.516, 0.0247, 0.387], ["Ge", 0.7342, 0.2325, 0.3925], ["Ge", 0.5337, 0.5122, 0.3909], ["Ge", 0.7293, 0.7439, 0.3962], ["Ge", 0.371, 0.1322, 0.351], ["Ge", 0.3732, 0.6074, 0.3515], ["Ge", 0.8702, 0.1197, 0.3518], ["Ge", 0.8685, 0.631, 0.352], ["Si", 0.1224, 0.3773, 0.3507], ["Si", 0.1355, 0.8725, 0.3513], ["Si", 0.6406, 0.3798, 0.3503], ["Si", 0.6293, 0.8792, 0.3507], ["Si", 0.2521, 0.0001, 0.3123], ["Si", 0.2467, 0.4931, 0.3115], ["Si", 0.748, 0.9977, 0.3115], ["Si", 0.7562, 0.5026, 0.3112], ["Ge", 0.9977, 0.2505, 0.3128], ["Ge", 0.0021, 0.752, 0.3128], ["Ge", 0.504, 0.2569, 0.3128], ["Ge", 0.4999, 0.7502, 0.3136], ["Ge", 0.1264, 0.1236, 0.2727], ["Ge", 0.3736, 0.3764, 0.2727], ["Ge", 0.1264, 0.6236, 0.2727], ["Ge", 0.3736, 0.8764, 0.2727], ["Ge", 0.6264, 0.1236, 0.2727], ["Ge", 0.8736, 0.3764, 0.2727], ["Ge", 0.6264, 0.6236, 0.2727], ["Ge", 0.8736, 0.8764, 0.2727], ["Ge", 0.0014, 0.9986, 0.2329], ["Ge", 0.2486, 0.2514, 0.2329], ["Ge", 0.0014, 0.4986, 0.2329], ["Ge", 0.2486, 0.7514, 0.2329], ["Ge", 0.5014, 0.9986, 0.2329], ["Ge", 0.7486, 0.2514, 0.2329], ["Ge", 0.5014, 0.4986, 0.2329], ["Ge", 0.7486, 0.7514, 0.2329], ["Ge", 0.3736, 0.1236, 0.1939], ["Ge", 0.3736, 0.6236, 0.1939], ["Ge", 0.8736, 0.1236, 0.1939], ["Ge", 0.8736, 0.6236, 0.1939], ["Si", 0.1264, 0.3764, 0.1939], ["Si", 0.1264, 0.8764, 0.1939], ["Si", 0.6264, 0.3764, 0.1939], ["Si", 0.6264, 0.8764, 0.1939], ["Si", 0.2486, 0.9986, 0.1558], ["Si", 0.2486, 0.4986, 0.1558], ["Si", 0.7486, 0.9986, 0.1558], ["Si", 0.7486, 0.4986, 0.1558], ["Ge", 0.0014, 0.2514, 0.1558], ["Ge", 0.0014, 0.7514, 0.1558], ["Ge", 0.5014, 0.2514, 0.1558], ["Ge", 0.5014, 0.7514, 0.1558], ["Ge", 0.1264, 0.1236, 0.1169], ["Ge", 0.3736, 0.3764, 0.1169], ["Ge", 0.1264, 0.6236, 0.1169], ["Ge", 0.3736, 0.8764, 0.1169], ["Ge", 0.6264, 0.1236, 0.1169], ["Ge", 0.8736, 0.3764, 0.1169], ["Ge", 0.6264, 0.6236, 0.1169], ["Ge", 0.8736, 0.8764, 0.1169], ["Ge", 0.0006, 0.9998, 0.0758], ["Ge", 0.2497, 0.2504, 0.0754], ["Ge", 0.9972, 0.503, 0.0773], ["Ge", 0.2523, 0.7482, 0.0773], ["Ge", 0.4932, 0.0058, 0.0767], ["Ge", 0.7504, 0.2486, 0.0764], ["Ge", 0.5013, 0.4987, 0.0757], ["Ge", 0.7449, 0.7544, 0.0764], ["Ge", 0.367, 0.1219, 0.0322], ["Ge", 0.3694, 0.6182, 0.0356], ["Ge", 0.8679, 0.1176, 0.035], ["Ge", 0.8613, 0.62, 0.037], ["Si", 0.1271, 0.3828, 0.0394], ["Si", 0.1321, 0.8756, 0.0389], ["Si", 0.6299, 0.3761, 0.0374], ["Si", 0.6195, 0.885, 0.0391], ["Si", 0.2651, 0.9675, 0.9954], ["Si", 0.2197, 0.5188, 0.9977], ["Si", 0.7139, 0.0165, 0.9971], ["Si", 0.7666, 0.4725, 0.9969], ["Ge", 0.99, 0.2703, 0.0028], ["Ge", 0.0099, 0.7376, 0.0043], ["Ge", 0.5205, 0.2408, 0.9974], ["Ge", 0.4858, 0.7688, 0.001], ["Ba", 0.6686, 0.6998, 0.5348], ["O", 0.9934, 0.4284, 0.6431], ["O", 0.1801, 0.8073, 0.7957], ["O", 0.274, 0.5326, 0.6171], ["Y", 0.5, 0.7952, 0.445], ["O", 0.7764, 0.3423, 0.5912], ["O", 0.5502, 0.2963, 0.8614], ["O", 0.4226, 0.6291, 0.8017], ["O", 0.3732, 0.7609, 0.881], ["O", 0.6264, 0.4375, 0.7883], ["Y", 0.4775, 0.8822, 0.9137], ["Ba", 0.112, 0.0279, 0.6553], ["O", 0.7373, 0.4803, 0.7031], ["O", 0.0538, 0.2664, 0.7874], ["Ba", 0.256, 0.2217, 0.7378], ["O", 0.2317, 0.0462, 0.8598], ["Ba", 0.9152, 0.4873, 0.5592], ["O", 0.1251, 0.1206, 0.4057], ["Ba", 0.1631, 0.2281, 0.5658], ["O", 0.3713, 0.8734, 0.9819], ["O", 0.8162, 0.8834, 0.5109], ["O", 0.6284, 0.8372, 0.883], ["O", 0.95, 0.013, 0.8736], ["Ba", 0.9494, 0.4091, 0.9148], ["O", 0.9702, 0.4515, 0.4318], ["Ba", 0.4754, 0.5181, 0.922], ["O", 0.0791, 0.7363, 0.8646], ["O", 0.0948, 0.0621, 0.7259], ["O", 0.2433, 0.2265, 0.6549], ["O", 0.9232, 0.6382, 0.7577], ["Ba", 0.2045, 0.9486, 0.4629], ["O", 0.7486, 0.0313, 0.7441], ["Ba", 0.9808, 0.8816, 0.5568], ["O", 0.8784, 0.8972, 0.6619], ["Y", 0.4586, 0.4432, 0.8245], ["Ba", 0.3329, 0.749, 0.6424], ["O", 0.4529, 0.9751, 0.4295], ["O", 0.072, 0.3806, 0.5192], ["O", 0.5525, 0.8931, 0.7979], ["Ba", 0.2525, 0.6245, 0.7448], ["O", 0.511, 0.8345, 0.501], ["O", 0.6304, 0.1278, 0.9821], ["O", 0.5773, 0.0188, 0.593], ["Ba", 0.0365, 0.8495, 0.742], ["O", 0.333, 0.3078, 0.8026], ["O", 0.4962, 0.3291, 0.5995], ["Ba", 0.7617, 0.9545, 0.8264], ["O", 0.8644, 0.7108, 0.5884], ["O", 0.8746, 0.378, 0.9885], ["O", 0.1325, 0.5514, 0.8022], ["Ba", 0.1835, 0.7291, 0.9267], ["O", 0.1573, 0.7474, 0.6855], ["Ba", 0.6972, 0.6291, 0.7531], ["O", 0.4768, 0.1283, 0.7332], ["O", 0.5948, 0.5452, 0.8621], ["Ba", 0.6628, 0.2808, 0.7405], ["O", 0.7974, 0.2538, 0.8862], ["Y", 0.1674, 0.3776, 0.8261], ["Y", 0.6323, 0.2057, 0.5806], ["Ba", 0.6548, 0.4632, 0.6389], ["O", 0.3644, 0.4845, 0.522], ["O", 0.7873, 0.2723, 0.437], ["Y", 0.2605, 0.6717, 0.8357], ["O", 0.9934, 0.1451, 0.6051], ["Y", 0.8852, 0.2627, 0.6368], ["Y", 0.7713, 0.0392, 0.6831], ["Ba", 0.9674, 0.022, 0.9404], ["O", 0.1182, 0.6262, 0.4083], ["O", 0.0452, 0.2354, 0.9588], ["O", 0.5872, 0.6622, 0.4016], ["O", 0.9785, 0.7845, 0.9587], ["Ba", 0.4065, 0.9799, 0.5498], ["O", 0.3005, 0.9453, 0.6159], ["Ba", 0.1764, 0.5625, 0.4847], ["Y", 0.4148, 0.494, 0.5789], ["Y", 0.5663, 0.9672, 0.7425], ["O", 0.5388, 0.7357, 0.956], ["O", 0.2015, 0.0016, 0.9571], ["O", 0.5412, 0.6333, 0.5976], ["Y", 0.1003, 0.9271, 0.8396], ["O", 0.1161, 0.6202, 0.9909], ["Y", 0.5726, 0.7234, 0.8365], ["Ba", 0.9603, 0.6796, 0.6554], ["O", 0.5657, 0.4539, 0.4355], ["Ba", 0.9656, 0.4332, 0.733], ["O", 0.8848, 0.2017, 0.6986], ["O", 0.7691, 0.7261, 0.8196], ["Ba", 0.7651, 0.7326, 0.9281], ["O", 0.2663, 0.4851, 0.9574], ["O", 0.2566, 0.2987, 0.4348], ["O", 0.8965, 0.4809, 0.8472], ["Ba", 0.6721, 0.0398, 0.4786], ["O", 0.2002, 0.0767, 0.518], ["O", 0.4893, 0.0676, 0.8989], ["Y", 0.9444, 0.1359, 0.7561], ["O", 0.6969, 0.1781, 0.6454], ["O", 0.7718, 0.5256, 0.5044], ["Ba", 0.4495, 0.1071, 0.6511], ["Ba", 0.4422, 0.3183, 0.4819], ["O", 0.189, 0.4387, 0.712], ["O", 0.5963, 0.9192, 0.6842], ["Ba", 0.0313, 0.2529, 0.4652], ["Y", 0.6135, 0.2054, 0.9089], ["O", 0.0602, 0.7733, 0.4959], ["Y", 0.9465, 0.1858, 0.8442], ["O", 0.3015, 0.4911, 0.8612], ["O", 0.615, 0.1351, 0.4072], ["O", 0.0828, 0.2864, 0.8736], ["Y", 0.9536, 0.639, 0.8196], ["O", 0.9785, 0.9536, 0.4319], ["O", 0.819, 0.6571, 0.4305], ["O", 0.3085, 0.7487, 0.433], ["O", 0.9724, 0.0026, 0.7992], ["O", 0.4946, 0.2949, 0.9519], ["Ba", 0.6749, 0.839, 0.621], ["Ba", 0.2519, 0.1957, 0.9153], ["Y", 0.1837, 0.4061, 0.654], ["Y", 0.9003, 0.8047, 0.464], ["O", 0.8047, 0.2333, 0.8022], ["O", 0.72, 0.5212, 0.9578], ["O", 0.7572, 0.9465, 0.9612], ["Y", 0.7278, 0.3848, 0.8386], ["Ba", 0.4199, 0.0966, 0.8285], ["O", 0.698, 0.8493, 0.4339], ["Y", 0.7725, 0.4758, 0.4498], ["O", 0.5619, 0.172, 0.5238]]}, "definitions": "The barrier for holes is the channel's valence edge less the insulator's, and that for electrons is the insulator's conduction edge less the channel's. By our own rule, the glass's valence edge passes over one filled level for every 20 anions, which in oxides usually puts it 0.2 to 0.7 eV under the highest, and with nitrogen can put it further. Its conduction edge passes over up to as many empty levels that are spread over fewer than ten atoms.", "run_times": ["r²SCAN and HSE06 on the channel's crystal in our DFT code (8 atoms): 227 s on 16 vCPUs (AMD EPYC).", "melt, quench and vibrations of the glass with PET-MAD, 6 runs (88 atoms): 1,200 to 1,798 s each on 4 vCPUs (AMD EPYC).", "r²SCAN relaxation of the glass in our DFT code, 6 runs (88 atoms): 262 to 971 s each on 16 vCPUs (AMD EPYC, Intel Xeon).", "levels of the glass in our DFT code, once with HSE06 and twice with dielectric-dependent PBE0, 6 runs (88 atoms): 263 to 503 s each on 16 vCPUs (AMD EPYC, Intel Xeon).", "melt and quench of the insulator on the channel with PET-MAD, 10 runs (214 atoms): 664 to 1,320 s each on 16 vCPUs (AMD EPYC, Intel Xeon).", "r²SCAN relaxation of the stack in our DFT code, 10 runs (214 atoms): 333 to 560 s each on 16 vCPUs (AMD EPYC, Intel Xeon)."]}